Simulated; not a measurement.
{"formula": "C8H7BrClNO", "space_group": "P2_1/c", "property": "orbital make-up of the electronic states", "method": {"name": "r²SCAN+rVV10, with Löwdin's projections of the states", "program": "our DFT code", "known_error": "In our tests on 61 crystals, our DFT code and VASP agreed within 0.05 eV on a centre and 1 point on a share nine times in ten, but another choice of orbitals often changes a share by 10 to 60% of itself, and typically moves a centre by 0.1 eV, or by 0.3 for an early metal's d and 0.7 for a metal's p."}, "notes": ["Our DFT code projects the states on free atoms' orbitals, made orthogonal by Löwdin's method, and our own script averages over energy, so counts and shares are approximate.", "A shell's centre is the mean energy of the middle 80% of its filled states, over all its element's atoms, and its marks are the means around their 10% and 90% points. Its count includes its share of the bonds, so a formally empty shell has one too.", "Energies are from the valence-band top, and states are counted down to −12 eV. A shell may have gaps between its marks, so its centre is a mean and needn't be a level. Weight in a distant band can pull a mark far out, and the centre too.", "The shares of the highest filled and the lowest empty state are means over any states that are degenerate with them. Those within 0.3 eV can differ, since a flatter band nearby can outweigh that state.", "The rest of the states lies in shells that aren't named, such as most elements' outer s, or in no orbital, as between the atoms.", "These states are calculated without spin–orbit coupling, which would split Br 4p.", "The remaining notes are on the crystal's structure and ground state.", "In a crystal of molecules, the gap in r²SCAN+rVV10 was typically 35 to 45% narrower than by G₀W₀ in our tests."], "caution": "Some of these results are doubtful; see the notes after them.", "values": {"filled_shells": {"C 2p": {"electrons_per_atom": 2.7, "centre_eV": -4.92, "lower_mark_eV": -9.0, "upper_mark_eV": -1.0}, "H 1s": {"electrons_per_atom": 0.6, "centre_eV": -5.99, "lower_mark_eV": -9.8, "upper_mark_eV": -3.2}, "O 2p": {"electrons_per_atom": 4.7, "centre_eV": -3.36, "lower_mark_eV": -7.2, "upper_mark_eV": -0.9}, "N 2p": {"electrons_per_atom": 3.7, "centre_eV": -5.94, "lower_mark_eV": -10.3, "upper_mark_eV": -1.0}, "Br 4p": {"electrons_per_atom": 5.0, "centre_eV": -2.0, "lower_mark_eV": -4.8, "upper_mark_eV": -1.1}, "Cl 3p": {"electrons_per_atom": 5.1, "centre_eV": -3.24, "lower_mark_eV": -6.5, "upper_mark_eV": -1.3}}, "shares_within_0.3_eV_of_the_valence_band_top_percent": {"C 2p": 62, "Cl 3p": 14, "N 2p": 12, "O 2p": 7, "Br 4p": 3, "the rest": 1}, "shares_within_0.3_eV_of_the_conduction_band_bottom_percent": {"C 2p": 68, "Br 4p": 9, "O 2p": 8, "N 2p": 2, "H 1s": 2, "Cl 3p": 1, "the rest": 9}, "shares_of_the_highest_filled_state_percent": {"C 2p": 65, "Cl 3p": 18, "N 2p": 9, "O 2p": 3, "Br 4p": 2, "the rest": 1}, "shares_of_the_lowest_empty_state_percent": {"C 2p": 78, "O 2p": 7, "H 1s": 3, "Br 4p": 3, "N 2p": 1, "the rest": 7}}, "structure": {"cell": {"a": 9.391, "b": 4.656, "c": 20.253, "beta": 105.16}, "sites": [["C", "4e", 0.0187, 0.2131, 0.3764], ["C", "4e", 0.0716, 0.1643, 0.8248], ["C", "4e", 0.0785, 0.2074, 0.9439], ["C", "4e", 0.1835, 0.5392, 0.3408], ["C", "4e", 0.1929, 0.0069, 0.9611], ["C", "4e", 0.2437, 0.6154, 0.4085], ["C", "4e", 0.2862, 0.1025, 0.0835], ["C", "4e", 0.3691, 0.5408, 0.6493], ["H", "4e", 0.0254, 0.2241, 0.7718], ["H", "4e", 0.0698, 0.5565, 0.1357], ["H", "4e", 0.037, 0.2024, 0.4844], ["H", "4e", 0.2246, 0.6409, 0.3012], ["H", "4e", 0.2773, 0.7903, 0.5383], ["H", "4e", 0.3507, 0.7713, 0.6497], ["H", "4e", 0.4864, 0.0045, 0.1577], ["O", "4e", 0.258, 0.1396, 0.5799], ["N", "4e", 0.2554, 0.5772, 0.5292], ["Br", "4e", 0.3145, 0.1203, 0.2279], ["Cl", "4e", 0.386, 0.6363, 0.9283]], "relaxed_in": "r²SCAN+rVV10", "starting_structure": "a measured one from the Crystallography Open Database"}, "ground_state": {"method": "r²SCAN+rVV10", "program": "our DFT code", "energy_above_hull_meV_per_atom": 274, "magnetic_order": "none"}, "notes_on_the_results": {"notes": ["What a shell has below the lowest energy that is counted, as in the 2s bands of N, O and F, is left out, so its count can be short. That limit may run through a band here, so the marks and centres of N 2p may depend on it.", "The remaining notes are on the crystal's structure and ground state.", "Its volume ends 7% smaller than in the measured structure from which it began. The calculation leaves out thermal and zero-point expansion."]}, "run_times": {"this_property": ["Our DFT code, r²SCAN+rVV10 single point with density of states (76 atoms, 54 k-points, 216-point k-mesh for the density of states): 5.1 min on 16 vCPUs (Intel Xeon)."]}}